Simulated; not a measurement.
{"formula": "Ba2Pd6AsP", "space_group": "R-3m", "property": "optical response and colour of a metal", "method": {"name": "r²SCAN", "program": "dft", "known_error": "In our tests on 21 metals, its reflectance near 633 nm missed the measured one by 4 percentage points in the median, but by 19 to 28 in copper, TiN and AuAl₂, and in an earlier test by 38 in VN."}, "notes": ["The spectrum is that of independent particles, without local fields or spin–orbit coupling. The free electrons' damping isn't calculated, but taken as 0.1 eV. The transitions between bands are smeared by 0.1 eV, and their lifetimes, which would smooth peaks and dips, are left out.", "A reflectance is a flat surface's at normal incidence, and the colour is that of its mirror reflection in daylight. They and ε are means over polarisations. The film is free-standing and has that mean ε, and the sunlight is AM1.5G. The sphere is far smaller than the wavelength, and a value for a range is a mean over photon energy.", "The lowest plasmon is taken as the first energy at which ε₁ rises through zero with an ε₂ under 2, or under 5 if that zero is sharp. The strongest peak of energy loss can lie far higher. Over 8 eV ε₁ often grazes zero, so the plasmon can be many eV wide, and another zero could have counted. Its energy hasn't been tested against measurement."], "structure": {"cell": {"a": 6.54, "c": 17.012}, "sites": [["Ba", "6c", 0, 0, 0.2828], ["Pd", "18h", 0.1442, 0.8558, 0.1115], ["As", "3a", 0, 0, 0], ["P", "3b", 0, 0, 0.5]], "relaxed_in": "r²SCAN", "starting_structure": "a calculated one from the Alexandria database"}, "values": {"unscreened_plasma_energy_of_free_electrons_eV": 2.74, "least_unscreened_plasma_energy_over_polarisations_eV": 2.21, "polarisation_of_plasmon_and_onset": "across c", "lowest_plasmon_eV": 19.82, "interband_onset_eV": null, "reflectance_percent": {"450 nm": 44, "550 nm": 44, "633 nm": 47, "650 nm": 47}, "permittivity_at_633_nm": {"ε1": 3.0, "ε2": 15}, "interband_ε2": {"0.5 eV": 41, "0.75 eV": 28, "1 eV": 14, "1.25 eV": 12, "1.5 eV": 12, "2 eV": 15, "3 eV": 9.8, "5 eV": 5.0}, "colour_CIELAB": {"L*": 73, "a*": 0, "b*": 1, "C*": 1}, "sunlight_absorbed_by_an_opaque_piece_percent": 53, "daylight_through_a_10_nm_film_percent": 31, "width_of_hyperbolic_range_eV": 0.0, "absorption_of_a_small_sphere_in_water_um2_per_um3": {"400 to 700 nm": 19, "700 to 1350 nm": 7.1}, "mean_interband_ε2_from_800_to_2500_nm": 19}, "ground_state": {"method": "r²SCAN", "program": "dft", "energy_above_hull_meV_per_atom": 28, "magnetic_order": "none"}, "notes_on_the_results": {"notes": ["The free electrons' plasma energy is 2.74 eV (3.0 across c and 2.2 along c). The plasmon is given for light polarised across c, where the crystal conducts best. That polarisation's ε₁ first rises through zero at 1.03 eV, but with an ε₂ of 17 that is too damped to count as a plasmon. The lowest zero that is sharp, or has little loss, is the plasmon at 19.82 eV.", "Up to 8 eV, the mean ε₂ of the transitions between bands has local peaks of 43 at 0.4 eV and 17 at 1.8 eV. For light polarised across c, the ε₂ of the transitions between bands is already over 1 at 0.3 eV, the lowest energy that is looked at, so no onset is given. A clear window, in which it stays under 1 just above the plasmon, is looked for only where the plasmon lies under 5 eV.", "The absorption of a small sphere of it in water has no strong, clear peak between 0.5 and 5 eV, but rises to 50 μm² per μm³ by 5 eV. The sphere's plasmon needs ε₁ near −3.5 and a small ε₂.", "From 2.58 eV to 3.86 eV, ε₁ is negative for one polarisation and positive for another, and that is the widest of several such stretches. But to count as hyperbolic it has to be larger in size than ε₂ in both, and no such range is 0.05 eV wide. Within that stretch it comes nearest at 3.04 eV, where ε is −1.1 + 9.4i across c and 1.3 + 10i along c."]}, "run_times": {"this_property": ["r²SCAN single point with independent-particle optics (10 atoms, 7×7×7 k-mesh, 175 bands, k·p interpolation between the k-points): 1.8 min on 4 vCPUs (AMD EPYC)."]}}